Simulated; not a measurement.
{"formula": "KBe2MoF8", "space_group": "R-3", "property": "effective masses", "method": {"name": "r²SCAN+U without spin–orbit coupling or phonons, as the bare bands' conductivity masses, averaged over each edge's carriers at 300 K", "program": "The DFT code and BoltzTraP2 26.3.1"}, "notes": ["A carrier's mass is the harmonic mean over directions.", "The distance to the next band is the least at one k-point, among the states within 0.1 eV of the edge.", "A density-of-states mass is that of one band with both spins which would hold as many carriers.", "The moments are held in their order, which a real crystal may have lost at 300 K. Another order, even of nearly the same energy, can halve or double a heavy mass.", "Values are capped at 50 mₑ. A heavier mass is only rough, and the interpolation's noise can make it far too light.", "These masses can depend strongly on the U, and with the same U two codes differed by a quarter in one of our tests. Real carriers in such a crystal may hop as small polarons, which are left out.", "Coordinates of k are in the reciprocal axes of the conventional cell.", "The remaining notes are on the crystal's structure and ground state.", "The gap in r²SCAN+U may be too narrow, but a U on Mo or W can also open a gap in a crystal that is really a metal.", "r²SCAN+U can choose the wrong magnetic order, or give one to a crystal that really has none."], "caution": "Some of these results are doubtful; see the notes after them.", "structure": {"cell": {"a": 4.836, "c": 23.015}, "sites": [["K", "3a", 0, 0, 0], ["Be", "6c", 0, 0, 0.2465], ["Mo", "3b", 0, 0, 0.5], ["F", "6c", 0, 0, 0.3104], ["F", "18f", 0.0113, 0.3075, 0.2206]], "relaxed_in": "r²SCAN+U (U = 2.7 eV on Mo)", "starting_structure": "a calculated one from the Alexandria database"}, "values": {"electron_mass_mₑ": 37, "electron_masses_by_direction_mₑ": {"in the ab plane": 25, "along c": "over 50"}, "electron_density_of_states_mass_mₑ": 26, "effective_density_of_conduction_states_at_300_K_per_cm3": 3.3e+21, "conduction_bottom_at": "zone-boundary point k = (0, 0.5, 1)", "distance_to_the_next_conduction_band_of_its_spin_eV": 0.0, "distance_to_the_conduction_bottom_of_the_other_spin_eV": 0.16, "hole_mass_mₑ": 33, "hole_masses_by_direction_mₑ": {"in the ab plane": 24, "along c": "over 50"}, "hole_density_of_states_mass_mₑ": 11, "effective_density_of_valence_states_at_300_K_per_cm3": 9.6e+20, "valence_top_at": "zone-boundary point k = (0, 0, 1.5)", "distance_to_the_next_valence_band_of_its_spin_eV": 0.19, "distance_to_the_valence_top_of_the_other_spin_eV": 1.79}, "ground_state": {"method": "r²SCAN+U", "program": "dft", "energy_above_hull_meV_per_atom": 10, "magnetic_order": "ferromagnetic", "kind_of_order_is_decided_in_this_method": false}, "notes_on_the_results": {"notes": ["Electrons, whose edge lies at the zone-boundary point k = (0, 0.5, 1): 24.6 mₑ in the ab plane and over 2200 along c, with a harmonic mean of 36.7. Their density-of-states mass, that of one band with both spins which would hold as many carriers as all their valleys do, is 25.6 mₑ. At the edge's own wavevector, the next band of its spin lies 0.04 eV higher. Among the states within 0.1 eV of the edge, that vertical distance falls to zero. The other spin's edge lies about 0.16 eV higher.", "Holes, whose edge lies at the zone-boundary point k = (0, 0, 1.5): 23.5 mₑ in the ab plane and 190 along c, with a harmonic mean of 33.2. Their density-of-states mass, that of one band with both spins which would hold as many carriers as all their valleys do, is 11.4 mₑ. At the edge's own wavevector, the next band of its spin lies 0.22 eV lower. Among the states within 0.1 eV of the edge, that vertical distance falls to about 0.19 eV. The other spin's edge lies about 1.79 eV lower.", "A check of the slopes at some points suggests that the interpolation makes the electrons about 8% too heavy.", "The remaining notes are on the crystal's structure and ground state.", "The magnetic order is undecided, since the lowest states are too close to rank with confidence.", "The gap depends on the order: in r²SCAN+U and on the same k-points, another state, with opposed spins and no net moment, has a gap that is 0.06 eV wider."], "on_the_method": {"known_error": "We have no test on magnets or on bands as narrow as its electrons' and holes', whose masses depend strongly on the functional and the U, and whose real carriers often hop as small polarons."}}, "run_times": {"this_property": ["r²SCAN+U single point with band energies, 4 runs (12 atoms, 256 k-points, spin-polarised): from 6 s (bands at 40 k-points) to 19 s (bands at 320 k-points) on 16 vCPUs, summing to 50 s.", "BoltzTraP2, band interpolation and Boltzmann transport (12 atoms, 8 bands, 68 irreducible k-points): 9 s on 4 vCPUs (AMD EPYC).", "Together these used 14 vCPU-minutes."]}}